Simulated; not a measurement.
{"formula": "TlMnSeF2", "space_group": "P4/mmm", "property": "magnetic ground state among collinear orders", "method": {"name": "r²SCAN", "program": "dft", "known_error": "On oxides and halides that come out as metals without a U in our tests, it told rightly whether a magnet has a net moment or is an antiferromagnet in 25 of 44, and gave moments to 32 of 38 that have no magnetic order. Its competing phases and elements may have used any of our builds. Put on one zero, their energies agreed within 0.13 meV per atom in nine of ten, but about one magnetic run in fifty ended in another state."}, "notes": ["The moments are spins alone, and a site's is that within a sphere whose radius is about 0.4 of its atom's shortest bond.", "The values with spin–orbit coupling rest on a further run, with no atom moved and the spins started along c. All the others leave it out.", "Plain r²SCAN's moments in the antiferromagnetic metals that we tested were about right where the measured ones are large, but 1 to 2 μB too high where those are about 2 μB or less. Plain r²SCAN also gives moments, small or large, to many metals that have no magnetic order.", "Without a U, r²SCAN can turn an insulating oxide or halide with moments into a metal."], "caution": "Some of these results are doubtful; see the notes after them.", "values": {"magnetic_order": "antiferromagnetic", "kind_of_order_is_decided_in_this_method": true, "net_moment_μB_per_formula_unit": 0.0, "site_moments_μB": {"Mn": [4.0, -4.0], "F": [0.06, -0.06]}, "with_spin_orbit": {"sizes_of_spin_moments_μB": {"Mn": 4.0}}, "without_it_on_the_same_k_points": {"sizes_of_spin_moments_μB": {"Mn": 4.0}}, "list_of_orders": [{"order": "parallel spins", "energy_meV_per_magnetic_atom": 0}, {"order": "the ground state's order (spins opposed in none of the Mn–Mn pairs at 4.12 Å and all at 5.40 Å)", "energy_meV_per_magnetic_atom": 4.1}, {"order": "spins opposed in 1/4 of the Mn–Mn pairs at 4.12 Å and none at 5.40 Å", "energy_meV_per_magnetic_atom": 11.7}, {"order": "spins opposed in half of the Mn–Mn pairs at 4.12 Å and none at 5.40 Å", "energy_meV_per_magnetic_atom": 27}, {"order": "spins opposed in all of the Mn–Mn pairs at 4.12 Å and all at 5.40 Å", "energy_meV_per_magnetic_atom": 74}]}, "structure": {"cell": {"a": 4.097, "c": 5.506}, "sites": [["Tl", "1a", 0, 0, 0], ["Mn", "1d", 0.5, 0.5, 0.5], ["Se", "1c", 0.5, 0.5, 0], ["F", "2e", 0, 0.5, 0.5]], "relaxed_in": "r²SCAN", "starting_structure": "a calculated one from the Alexandria database"}, "ground_state": {"method": "r²SCAN", "program": "dft", "energy_above_hull_meV_per_atom": 97}, "notes_on_the_results": {"notes": ["By their coarse meshes of k-points, the list's energies can be several meV off.", "Spins are parallel out to 4.10 Å, and opposed in all of the Mn–Mn pairs at 5.51 Å and in none at 5.79 Å. The spins form alternating (001) layers, 5.5 Å apart. The pairs that Se or F bridges at over 140° are Mn–F–Mn at 4.10 Å (180°), all parallel; and Mn–Se–Mn at 5.51 Å (180°), all opposed.", "This is the lowest state found from seven collinear starts. The list's distances and energies, per Mn, are from rougher runs with fewer k-points, on the structure relaxed from parallel spins. With the two compared states relaxed and with the full k-points, this state lies 11.1 meV per Mn below parallel spins. The list leaves out further states, from +31 up.", "This order ends lower than in the list, after a relaxation that strains the crystal by up to 1.9%."]}}